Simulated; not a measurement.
{"formula": "KCuS", "space_group": "Pnma", "property": "point defect", "of": {"defect": "Cu vacancy"}, "method": {"name": "r²SCAN+rVV10 supercell at one k-point, searched from several starting structures in PBEsol, corrected for its size, and set against HSE06's band edges", "program": "VASP 6.6.1, with our DFT code for the band edges and the permittivity, and pydefect 0.10.1 for the correction", "known_error": "This sort of defect wasn't checked systematically, but donors' levels deeper than 0.1 eV were 0.4 eV from measured ones on average, and anion vacancies' 0.6 eV, and localised holes were up to 0.8 eV too deep; formation energies were 0.5 eV off for Schottky and Frenkel pairs, nearly all in halides, and a like calculation of neutral oxygen vacancies was 0.8 eV off."}, "notes": ["Charges from +1 to −1 were calculated, in a supercell of 48 atoms whose images lie 12.1 Å apart. There, at one mean-value k-point, away from Γ, VASP relaxed eight defect structures with PBEsol, and then, with r²SCAN+rVV10, the best at each charge that the defect held. A relaxation stops, often at its first step in the second functional, once it is predicted to gain under 4 meV more in the first or 8 meV in the second, and that gain is counted. One that runs out of steps may have up to 50 meV left. The size correction (after Kumagai and Oba) uses a static permittivity of 5.1 to 6.7 by axis.", "The remaining notes are on the crystal's structure and ground state.", "A real form can lie above another if it is made at high pressure or temperature. DFT can also misrank two forms, as r²SCAN puts rutile above anatase, and hcp Co above bcc.", "r²SCAN+rVV10 puts Cu's and Ag's filled d levels too high, so such a compound's gap is typically 0.6 to 1.1 eV too narrow, and can close."], "caution": "Some of these results are doubtful; see the notes after them.", "values": {"host_band_gap_eV": 2.94, "stable_charges": [1, 0, -1], "transition_levels": [{"charges": "+1/0", "above_valence_band_eV": null, "below_conduction_band_eV": null}, {"charges": "0/-1", "above_valence_band_eV": 0.99, "below_conduction_band_eV": 1.95, "kind": "hole localised at the defect"}], "formation_energy_with_fermi_level_at_valence_band_top_eV": {"+1": 0.84, "0": 1.42, "-1": 2.41}, "formation_energy_with_fermi_level_in_mid_gap_eV": 0.94, "growth_for_these_energies": {"favours_the_defect": "most", "chemical_potentials_from_elements_at_0_K_eV": {"Cu": 0.0}, "in_equilibrium_with": ["the phases into which the crystal would decompose, in its place", "elemental Cu"]}, "unpaired_electrons": {"+1": 0, "0": 1, "-1": 0}}, "structure": {"cell": {"a": 10.629, "b": 5.224, "c": 6.179}, "sites": [["K", "4c", 0.1556, 0.25, 0.4791], ["Cu", "4a", 0, 0, 0], ["S", "4c", 0.4114, 0.25, 0.7278]], "relaxed_in": "r²SCAN+rVV10", "starting_structure": "a calculated one from the Materials Project"}, "ground_state": {"method": "r²SCAN+rVV10", "program": "our DFT code", "energy_above_hull_meV_per_atom": 24, "magnetic_order": "none"}, "notes_on_the_results": {"notes": ["Aligned by the mean electrostatic potential, HSE06's valence-band top lies 0.70 eV below r²SCAN+rVV10's, and its conduction-band bottom 0.34 eV above r²SCAN+rVV10's, whose gap is 1.90 eV with the supercell's settings. Unless it is said below, a deep level stays put while those edges move, so its depth changes by that edge's shift.", "The level (+1/0) isn't settled, since if the localised hole comes out too deep, it comes out too near the valence band. The crossing (+1/−1) doesn't depend on that, and lies 0.78 eV above the valence-band top. At the level (0/−1) the hole is localised on and around one Cu (one with 2 S neighbours). Its energy is taken from the orbital that it empties, in the distorted cell with that orbital filled, since r²SCAN would spread it out, and moves with the valence-band top from r²SCAN to HSE06. In our tests holes that spread this far over their neighbours came out 0.2 to 0.3 eV too deep in a cell of the usual size.", "At a charge of −1, its 2 nearest S (at first 2.14 Å away) move about 0.15 Å outwards. At a charge of +1, one S atom nearby moves 1.1 Å towards the site, and then has 1 Cu at 2.12 Å and 1 S at 2.17 Å, while one other S atom moves 1.1 Å towards the site. At a charge of 0 the defect has the localised hole. 36% of its orbital is on one Cu, with 21% on one S and 22% in all on two more Cu, up to 5.0 Å away. The first Cu's 2 bonds to S, of 2.10 to 2.15 Å, shorten by 0.02 Å.", "These energies put the crystal 24 meV per atom above its competing phases of other formulas, which is within the functional's error, so it is taken as level with them, which narrows the chemical potentials' range or fixes them.", "The following capture's numbers are only for information, and aren't settled, since the carrier is loosely trapped, and in GaN such a one's emission came out 0.8 eV too low. At a charge of 0 the defect can capture an electron from the conduction-band bottom, which frees 1.95 eV. The atoms then move, by 2.2 amu^½ Å in mass-weighted distance, and give 0.28 eV to phonons, so the emission peaks at 1.67 eV. Of that relaxation, 0.15 eV is the correction for the cell's size, mostly for the ions' polarisation beyond it. The motion and its forces are only those within the cell. By the forces that set off that motion, the phonons' mean energy is 25 meV, and so the Huang–Rhys factor is 11. That makes the band 0.20 eV wide at half its height in the cold, and 0.29 eV at 300 K. The two states' parabolas cross 2.5 eV up, which is the classical barrier to capture without light. Any error in HSE06's gap passes into these energies.", "These numbers aren't settled, and are only for information. Counted from the valence-band top, the runs put the level (+1/0) at 0.57 eV.", "With the Fermi level less than 0.53 eV below the conduction-band bottom its energy is below zero, so it would form until it had pushed the Fermi level back.", "The charge 0 is stable by only 0.21 eV, which is within this method's error, so it may not be stable at all. Only the nearest neighbours are listed, so longer bonds may be left out. HSE06 often makes so wide a gap too narrow, by a few tenths of an eV or, in the widest, by over 2 eV, so levels may lie further from one edge or both than is given, and one just inside the true gap may be missed. The edges' error also passes into the formation energies of charged states, and of those with a shallow or localised carrier.", "The remaining notes are on the crystal's structure and ground state.", "Another structure of this formula, one from Alexandria in space group Cmcm, lies 12 meV per atom below the crystal."]}, "run_times": {"this_property": ["Our DFT code, r²SCAN single point, 2 runs (12 atoms): 11 s (36 k-points) and 14 s (108 k-points) on 4 vCPUs (AMD EPYC).", "Our DFT code, r²SCAN single point with band energies (12 atoms, 36 k-points, bands at 67 k-points): 7 s on 16 vCPUs (AMD EPYC).", "Our DFT code, r²SCAN single point with band energies (12 atoms, 36 k-points, bands at 15 k-points): 12 s on 4 vCPUs (AMD EPYC).", "Our DFT code, HSE06 single point with band energies (12 atoms, 32 k-points, bands at 1 k-point): 89 s on 16 vCPUs (AMD EPYC).", "Our DFT code, r²SCAN single point with band energies (12 atoms, 64 k-points, bands at 4 k-points): 13 s on 4 vCPUs (AMD EPYC).", "Our DFT code, r²SCAN DFPT Γ-point phonons, permittivity and Born charges with their ground state (12 atoms, 48 k-points, further k-points of its own for the field's response): 76 s on 16 vCPUs (AMD EPYC).", "pydefect, finite-size charge corrections, 11 runs: 2 to 3 s each on 4 vCPUs (AMD EPYC), summing to 30 s.", "Its runs, timed or not, include those on the perfect crystal, and any on an element, but not those behind its hull of competing phases."]}}